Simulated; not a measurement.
{"formula": "Y2FeNi9", "space_group": "Cmmm", "property": "magnetic moments under pressure", "method": {"name": "r²SCAN, from cells of slightly less and more volume with the shape and atoms relaxed, at 0 K", "program": "dft", "known_error": "In our tests of r²SCAN on three strongly magnetic metals, the net moment's fall with pressure was within 12% of the measured one in two of them, but three times too small in YFe₂, and in 29 crystals whose d ln m/d ln V was 1 or more, another meta-GGA found no magnetic order in half, and typically differed by a factor of two in the rest."}, "notes": ["The remaining notes are on the crystal's structure and ground state.", "r²SCAN puts the magnetic metals Cr, Fe and Co too low in energy beside many of their compounds, so one that has been made can seem unstable, most of all where that element is among its competing phases.", "r²SCAN can give a metal moments that are too large, or that the real one lacks, and can choose the wrong order."], "values": {"log_moment_slope_with_log_volume": 0.9, "hydrostatic_bulk_modulus_GPa": 159}, "structure": {"cell": {"a": 4.914, "b": 8.332, "c": 7.872}, "sites": [["Y", "4k", 0, 0, 0.2563], ["Fe", "2b", 0.5, 0, 0], ["Ni", "2c", 0.5, 0, 0.5], ["Ni", "4e", 0.25, 0.25, 0], ["Ni", "4f", 0.25, 0.25, 0.5], ["Ni", "8n", 0, 0.3351, 0.2501]], "relaxed_in": "r²SCAN", "starting_structure": "a guess, made by putting other elements into another crystal's structure, and relaxing or resizing it with learned potentials"}, "ground_state": {"method": "r²SCAN", "program": "dft", "energy_above_hull_meV_per_atom": 4, "magnetic_order": "ferromagnetic"}, "notes_on_the_results": {"notes": ["With 2% less and more volume (steps of 0.02 in ln V), and the shape and atoms relaxed, in the same magnetic order, the pressure changes by +3.32 and −3.03 GPa, which is a bulk modulus of 159 GPa. Each 1% of volume changes a by 0.38%, b by 0.34% and c by 0.28%.", "The integral of the spin density's size, which is 0.73 μB per atom, changes by −1.77% when squeezed and by +1.82% when stretched, so d ln m/d ln V is 0.90. The net moment changes by −0.086 and +0.089 μB per formula unit."]}, "run_times": {"this_property": ["r²SCAN relaxation in a fixed cell, 6 runs (12 atoms, 600 k-points, spin-polarised): from 35 s to 1.9 min (both of those: 3 steps) on 16 vCPUs, summing to 6.3 min."]}}